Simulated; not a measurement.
{"formula": "Sc6MnIr5", "space_group": "Cmmm", "property": "orbital make-up of the electronic states", "method": {"name": "r²SCAN, with Löwdin's projections of the states", "program": "our DFT code", "known_error": "In our tests on 61 crystals, our DFT code and VASP agreed within 0.05 eV on a centre and 1 point on a share nine times in ten, but another choice of orbitals often changes a share by 10 to 60% of itself, and typically moves a centre by 0.1 eV, or by 0.3 for an early metal's d and 0.7 for a metal's p."}, "notes": ["Our DFT code projects the states on free atoms' orbitals, made orthogonal by Löwdin's method, and our own script averages over energy, so counts and shares are approximate.", "A shell's centre is the mean energy of the middle 80% of its filled states, over all its element's atoms, and its marks are the means around their 10% and 90% points. Its count includes its share of the bonds, so a formally empty shell has one too.", "Energies are from the Fermi level, and states are counted down to −12 eV, or −17 for Sc 3d. A shell may have gaps between its marks, so its centre is a mean and needn't be a level. Weight in a distant band can pull a mark far out, and the centre too.", "Densities of states are of both spins, and are converged to about 5%, except beside narrow peaks and in dips. Those at the Fermi level are averaged over about 0.1 eV, so beside a steep edge they take in its tail.", "The rest of the states lies in shells that aren't named, such as most elements' outer s, or in no orbital, as between the atoms. Most metals' empty p shells aren't projected on, so their neighbours' counts and shares take in part of that weight.", "The d shell of Sc is wide enough to take in part of the neighbours' states, so its weight in the filled states and at the Fermi level can be too high.", "These states are calculated without spin–orbit coupling, which would split Ir 5d.", "The remaining notes are on the crystal's structure and ground state.", "r²SCAN can give a metal moments that are too large, or that the real one lacks, and can choose the wrong order."], "values": {"filled_shells": {"Sc 3d": {"electrons_per_atom": 1.9, "centre_eV": -2.88, "lower_mark_eV": -4.8, "upper_mark_eV": -0.8}, "Mn 3d": {"electrons_per_atom": 5.5, "centre_eV": -3.74, "lower_mark_eV": -4.6, "upper_mark_eV": -1.7}, "Ir 5d": {"electrons_per_atom": 8.1, "centre_eV": -3.14, "lower_mark_eV": -4.5, "upper_mark_eV": -1.9}}, "states_at_the_fermi_level_per_eV_per_atom": 0.3, "mean_states_per_eV_per_atom_in_ranges_from_the_fermi_level": {"−1.5 to 0 eV": 0.38, "−0.3 to 0 eV": 0.26, "0 to 0.3 eV": 0.5, "0 to 1.5 eV": 0.79}, "shares_at_the_fermi_level_percent": {"Ir 5d": 36, "Sc 3d": 31, "Mn 3d": 6, "the rest": 27}, "states_at_the_fermi_level_per_eV_per_atom_of_its_element": {"Sc 3d": 0.19, "Mn 3d": 0.2, "Ir 5d": 0.26}}, "structure": {"cell": {"a": 4.557, "b": 13.693, "c": 6.523}, "sites": [["Sc", "4k", 0, 0, 0.2576], ["Sc", "8n", 0, 0.3299, 0.2517], ["Mn", "2b", 0.5, 0, 0], ["Ir", "2c", 0.5, 0, 0.5], ["Ir", "4i", 0, 0.1616, 0], ["Ir", "4j", 0, 0.1672, 0.5]], "relaxed_in": "r²SCAN", "starting_structure": "a calculated one from the Alexandria database"}, "ground_state": {"method": "r²SCAN", "program": "our DFT code", "energy_above_hull_meV_per_atom": 15, "magnetic_order": "ferromagnetic"}, "notes_on_the_results": {"notes": ["Within 1.5 eV of the Fermi level the density of states, per eV and atom and averaged over about 0.1 eV, is highest (1.11) at the upper end of that range. Within 1.5 eV of the Fermi level it is lowest (0.23) at −0.40 eV."]}, "run_times": {"this_property": ["Our DFT code, r²SCAN single point with density of states (12 atoms, 384 k-points, 2,250-point k-mesh for the density of states, spin-polarised): 2.1 min on 16 vCPUs (AMD EPYC)."]}}